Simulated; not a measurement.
{"formula": "CsRbInBr3", "space_group": "Cmmm", "property": "band gap", "method": {"name": "HSE06, without phonons or spin–orbit coupling, but for the values that name the coupling", "program": "dft", "known_error": "In our tests on 31 oxides and halides of Zn, Cd, Ga, In, Ge, Sn or Sb, HSE06's gap was nearly always narrower than the measured one, by 0.55 eV on average."}, "notes": ["HSE06's band edges were sought on its k-mesh, at points where the ground state's bands lie at or near their edges, and where its own levels pointed to a narrower gap. So a place that symmetry doesn't fix is usually taken from those bands, and is only rough.", "Coordinates of k are in the reciprocal axes of the conventional cell."], "caution": "The crystal's structure or ground state is in some doubt; see the notes after the results.", "structure": {"cell": {"a": 5.967, "b": 17.653, "c": 8.615}, "sites": [["Cs", "4i", 0, 0.3393, 0], ["Rb", "4j", 0, 0.3361, 0.5], ["In", "4k", 0, 0, 0.3179], ["Br", "4l", 0, 0.5, 0.2562], ["Br", "8n", 0, 0.1725, 0.2588]], "relaxed_in": "r²SCAN+rVV10", "starting_structure": "a calculated one from the Alexandria database"}, "values": {"band_gap_eV": 1.03, "gap_type": "indirect", "valence_top_at": "zone-boundary point k = (0.5, 0.5, 0)", "conduction_bottom_at": "near k = (0.23, 0, 0)", "least_direct_gap_eV": 1.42, "least_direct_gap_at": "near k = (0.44, 0.67, 0)", "band_gap_with_spin_orbit_eV": 1.02}, "ground_state": {"method": "r²SCAN+rVV10", "program": "dft", "energy_above_hull_meV_per_atom": 61, "band_gap_eV": 0.61, "magnetic_order": "none"}, "notes_on_the_results": {"notes": ["The gap with spin–orbit coupling is HSE06's, less the 0.01 eV that the coupling takes from the gap in r²SCAN on this structure.", "The remaining notes are on the crystal's structure and ground state.", "The crystal's relaxation moved far from the starting structure.", "The crystal's relaxation began in space group C2/m with 12 atoms in the primitive cell, and ended within 0.03 Å of the higher symmetry of space group Cmmm."]}, "run_times": {"this_property": ["HSE06 single point with band energies (12 atoms, 48 k-points, bands at 5 k-points): 27 s on 32 vCPUs (Intel Xeon).", "r²SCAN single point (12 atoms, 24 k-points): 22 s on 4 vCPUs (Intel Xeon).", "r²SCAN single point (12 atoms, 120 k-points): 12 s on 16 vCPUs (Intel Xeon).", "r²SCAN single point with band energies, 2 runs (12 atoms, 48 k-points): 6 s (bands at 53 k-points) and 15 s (bands at 110 k-points) on 16 vCPUs.", "r²SCAN single point with band energies (12 atoms, 48 k-points, bands at 15 k-points): 27 s on 4 vCPUs (Intel Xeon).", "r²SCAN+SOC single point with band energies (12 atoms, 48 k-points, with a search for the band edges over many further k-points): 24 s on 16 vCPUs (Intel Xeon).", "Together these used 33 vCPU-minutes.", "Of these, the runs added for a study of the band edges with spin–orbit coupling (methods run: r²SCAN, r²SCAN+SOC) used 18 vCPU-minutes.", "A calculation may also rest on runs that weren't added for it."]}}